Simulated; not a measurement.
{"material": "amorphous SiO₂/largely crystalline HfO₂ with an oxide layer of 75% Ta and 25% Pr", "family": "dipole layers between amorphous silica and largely crystalline hafnia", "design": {"dopant": "Pr", "codopant": "Ta", "share": 75}, "added_cations_1e14_per_cm2": {"Pr": 1.81, "Ta": 5.44}, "method": "Learned potentials made this structure. NEP89 quenched the two films, and PET-MAD relaxed them, and then, with every mass set to 25 u, melted the middle of the stack at 5000 K, held it at 3200 K for 4.5 ps, cooled it to 1400 K in 9 ps and then to 100 K, and relaxed it. r²SCAN in our DFT code at 500 eV (PAW, Γ point, dipole correction) then relaxed it for up to 12 steps, towards 0.12 eV/Å. Atoms tagged 0 stayed where the potentials put them, and those tagged 2 moved as one body. The undoped stacks' and crystalline oxides' values were calculated beforehand in our DFT code, with the same PAW files. A threshold shift is the vacuum step of a blank, which is the same stack with a layer of HfO₂, less this stack's. The learned potential is poor for open 4f shells, so it melted La in place of Pr, and only the DFT relaxation tells the two apart. There Pr is trivalent, with its 4f electrons held in the core, so their levels are left out of the gap.", "check_against_measurements": "This method missed its check: for six elements, differences between mean shifts were 0.32 V off, where 0.25 was allowed and predicting no change gives 0.44. That supports a large change's direction, and not its size. The other quantities are unchecked. No measured shift was compared for Pr.", "limits": "There is no silicon channel, gate metal or fixed charge, and the layer was put at the interface by hand. The potentials have no explicit long-range electrostatics. PET-MAD's energies favour large dipoles more than r²SCAN's do, so it probably exaggerates differences between layers. The slab's free faces can set its gap. The melt's height is fixed by an assumed volume for each oxide, which the added thickness mostly repeats.", "note": "This is one small glass. Its step scatters from glass to glass by 0.6 to 1.2 V, depending on the layer, so only the mean of many is a prediction. A state's shares are as our DFT code divides it among the atoms, and another division would give other shares.", "caution": "Some of these results are doubtful; see the notes after them.", "zero_of_the_shifts": "The blank only adds HfO₂ to HfO₂, which should shift nothing, yet its vacuum step lies 0.26 ± 0.05 V from that of the stack with no layer, for an unknown cause. So the zero of these shifts is unsure by about that much, and those from the blank were mostly more negative than the measured ones. This layer's mean shift is negative from the blank and positive from the stack with no layer, so the calculation doesn't show which way it moves a threshold.", "threshold_shift_of_all_cells_V": {"mean": -0.26, "standard_error": 0.074, "cells": 127, "mean_from_the_stack_with_no_layer": 0.009}, "r2SCAN": {"vacuum_step_hafnia_less_silica_eV": -1.341, "slab_gap_eV": 4.31, "highest_filled_state_shares": {"O": 0.96, "Si": 0.0, "Hf": 0.03, "Ta": 0.01, "Pr": 0.0}, "lowest_empty_state_shares": {"O": 0.36, "Si": 0.0, "Hf": 0.09, "Ta": 0.53, "Pr": 0.02}, "threshold_shift_V": 0.593, "largest_force_left_eV_per_angstrom": 0.494, "dopants": {"Pr": {"effective_coordination_number": 5.06, "oxygen_bond_angstrom": 2.405, "share_of_its_oxygens_on_Si": 0.2, "share_of_its_oxygens_on_Hf": 0.3}, "Ta": {"effective_coordination_number": 4.93, "oxygen_bond_angstrom": 1.93, "share_of_its_oxygens_on_Si": 0.19, "share_of_its_oxygens_on_Hf": 0.52}}, "Si_O_Si_bridges": 45, "oxygens_on_one_Si": 6, "O_O_bonds": 0}, "structure_from_the_learned_potentials": {"cell_angstrom": [10.5, 10.5, 30.0], "elements": "O Si Si O Si Si O O O O O O O O Si Si O Si O O Si O Si O O O O O O O O O Si Si Si Si O Si O O O O O O O O O Si Si Si O O Si O Si Si Si O O Si O Si O O O O O O O O Si O O O O Hf O Hf Hf O O Hf O O Hf O O O O O O O O O Hf O O O O Hf Hf O Hf Hf Hf O O Hf O Hf O O Hf Hf Hf O Hf O Hf Hf O Hf O O O O O O O O O O O O Hf O O Hf O O Hf Hf O O O O Ta O O Ta O O O Ta O O Pr O Ta O O O O O Pr O Ta Ta O O", "tags": "00111101010010011110101010000111100000111001111110000100010111100000100121211221211121122222111212121221122221222221121211111112212111122221121211111111111111111111111111", "positions_angstrom": [[3.792, 8.636, 7.881], [7.759, 6.128, 6.148], [9.83, 1.085, 9.651], [4.632, 9.825, 12.512], [10.418, 8.76, 9.13], [0.71, 9.956, 11.66], [2.529, 9.743, 5.952], [3.933, 5.208, 10.044], [0.84, 8.974, 7.755], [9.637, 7.359, 9.156], [9.82, 1.981, 8.284], [0.315, 0.647, 6.264], [0.625, 0.782, 10.677], [5.934, 2.507, 5.858], [5.158, 8.145, 8.622], [3.309, 0.022, 13.226], [7.761, 3.622, 12.121], [3.194, 1.126, 9.295], [3.224, 1.57, 12.86], [5.305, 6.587, 8.24], [8.751, 10.347, 13.716], [7.894, 6.068, 7.759], [4.68, 5.209, 11.496], [7.062, 10.428, 5.812], [6.496, 3.071, 9.867], [6.581, 5.103, 5.7], [7.075, 1.338, 8.01], [5.059, 8.904, 5.575], [7.426, 7.683, 5.739], [5.209, 8.48, 10.206], [0.69, 8.744, 10.579], [6.04, 0.511, 10.498], [7.298, 4.238, 10.692], [0.003, 4.905, 6.287], [1.467, 10.311, 7.037], [2.9, 5.617, 6.081], [6.392, 8.9, 7.88], [5.436, 4.038, 6.165], [4.496, 3.665, 12.052], [4.133, 6.22, 12.588], [8.861, 1.871, 10.656], [0.161, 3.307, 6.134], [8.515, 2.015, 5.961], [6.256, 5.408, 11.107], [2.022, 3.785, 15.043], [2.037, 9.722, 12.578], [2.926, 2.379, 10.276], [8.746, 2.338, 12.23], [6.092, 1.617, 9.265], [7.073, 1.446, 6.392], [10.377, 5.223, 7.886], [4.625, 1.343, 8.589], [3.629, 8.592, 6.245], [8.586, 4.928, 9.94], [6.535, 8.962, 6.241], [9.963, 1.967, 6.664], [4.356, 5.309, 8.505], [10.051, 9.973, 12.806], [9.2, 5.596, 5.566], [3.109, 2.837, 11.831], [3.434, 10.347, 10.274], [4.887, 9.922, 10.892], [9.421, 10.063, 9.19], [1.372, 5.433, 5.613], [4.016, 4.548, 5.494], [2.956, 5.472, 7.707], [5.168, 4.098, 7.781], [2.117, 0.875, 8.111], [8.819, 0.378, 15.263], [3.246, 7.139, 5.674], [9.157, 5.873, 8.739], [7.885, 8.961, 13.839], [4.243, 7.394, 24.506], [7.73, 3.815, 20.868], [0.745, 10.208, 24.461], [6.05, 10.357, 20.41], [4.287, 9.008, 20.798], [0.745, 3.588, 22.971], [4.245, 8.84, 22.984], [6.516, 2.589, 15.285], [5.997, 5.003, 22.489], [2.422, 5.071, 20.26], [1.483, 8.444, 16.5], [7.75, 8.964, 20.788], [4.244, 3.587, 22.973], [8.705, 2.56, 17.056], [9.763, 4.489, 15.011], [5.997, 10.253, 22.499], [0.744, 4.954, 24.446], [7.742, 10.208, 24.46], [7.747, 4.955, 24.446], [2.495, 5.002, 22.49], [7.671, 1.021, 20.572], [0.747, 3.8, 17.147], [2.603, 10.274, 20.419], [7.742, 2.15, 24.502], [9.694, 1.25, 19.197], [7.742, 7.395, 24.504], [6.177, 10.291, 15.736], [5.994, 6.25, 24.076], [7.612, 7.768, 18.852], [4.242, 2.148, 24.504], [0.745, 8.842, 22.986], [0.75, 2.055, 18.236], [7.901, 2.52, 19.184], [2.495, 2.473, 22.689], [9.495, 7.727, 22.694], [7.744, 8.841, 22.985], [9.493, 10.254, 22.504], [5.929, 5.092, 20.278], [5.994, 7.727, 22.693], [2.494, 10.254, 22.502], [9.494, 6.248, 24.076], [9.493, 1.006, 24.085], [2.494, 6.25, 24.076], [2.437, 8.971, 18.852], [9.625, 5.189, 20.441], [0.744, 2.15, 24.501], [9.422, 10.132, 20.365], [5.994, 1.002, 24.083], [4.132, 8.515, 17.005], [0.786, 7.584, 18.186], [7.518, 5.088, 16.605], [3.468, 5.828, 15.746], [0.754, 3.922, 20.884], [4.216, 3.813, 20.76], [3.818, 0.81, 17.641], [9.493, 2.475, 22.69], [4.248, 10.206, 24.458], [4.069, 6.302, 20.362], [4.245, 4.954, 24.446], [5.904, 6.472, 18.675], [9.991, 6.264, 17.43], [0.756, 9.463, 20.9], [4.318, 7.789, 18.923], [9.495, 5.002, 22.488], [5.992, 2.474, 22.69], [7.743, 3.589, 22.972], [2.495, 7.728, 22.694], [9.314, 4.034, 18.852], [4.254, 2.446, 18.818], [2.494, 1.005, 24.084], [7.68, 7.998, 16.826], [0.744, 7.394, 24.505], [1.074, 6.04, 13.597], [6.034, 3.532, 18.957], [0.778, 4.235, 13.748], [1.888, 3.768, 12.228], [4.192, 3.586, 16.888], [6.767, 8.576, 15.34], [8.016, 1.07, 12.945], [1.949, 1.423, 19.666], [9.56, 8.663, 18.895], [2.579, 4.56, 16.829], [10.079, 2.797, 12.976], [1.276, 0.635, 17.044], [2.935, 7.341, 14.138], [0.707, 6.41, 20.059], [2.842, 9.912, 16.751], [2.443, 6.135, 18.184], [7.914, 6.278, 20.172], [4.474, 1.05, 20.288], [6.732, 1.195, 18.055], [2.582, 3.64, 18.743], [5.667, 4.806, 15.346], [3.25, 10.103, 14.799], [9.278, 4.582, 16.802], [7.37, 1.328, 16.224], [5.602, 7.27, 14.818], [6.008, 9.017, 18.905]]}, "structure_after_r2SCAN": {"cell_angstrom": [10.5, 10.5, 30.0], "elements": "O Si Si O Si Si O O O O O O O O Si Si O Si O O Si O Si O O O O O O O O O Si Si Si Si O Si O O O O O O O O O Si Si Si O O Si O Si Si Si O O Si O Si O O O O O O O O Si O O O O Hf O Hf Hf O O Hf O O Hf O O O O O O O O O Hf O O O O Hf Hf O Hf Hf Hf O O Hf O Hf O O Hf Hf Hf O Hf O Hf Hf O Hf O O O O O O O O O O O O Hf O O Hf O O Hf Hf O O O O Ta O O Ta O O O Ta O O Pr O Ta O O O O O Pr O Ta Ta O O", "tags": "00111101010010011110101010000111100000111001111110000100010111100000100121211221211121122222111212121221122221222221121211111112212111122221121211111111111111111111111111", "positions_angstrom": [[3.792, 8.636, 7.881], [7.759, 6.128, 6.148], [9.823, 1.07, 9.624], [4.629, 9.87, 12.499], [10.417, 8.748, 9.107], [0.744, 9.957, 11.57], [2.529, 9.743, 5.952], [3.922, 5.173, 10.028], [0.84, 8.974, 7.755], [9.624, 7.358, 9.158], [9.82, 1.981, 8.284], [0.315, 0.647, 6.264], [0.64, 0.801, 10.614], [5.934, 2.507, 5.858], [5.158, 8.145, 8.622], [3.286, 0.073, 13.163], [7.705, 3.596, 12.103], [3.2, 1.123, 9.281], [3.197, 1.626, 12.792], [5.305, 6.587, 8.24], [8.676, 10.207, 13.461], [7.894, 6.068, 7.759], [4.673, 5.263, 11.458], [7.062, 10.428, 5.812], [6.465, 3.079, 9.857], [6.581, 5.103, 5.7], [7.075, 1.338, 8.01], [5.059, 8.904, 5.575], [7.426, 7.683, 5.739], [5.207, 8.478, 10.205], [0.75, 8.739, 10.508], [6.045, 0.509, 10.485], [7.281, 4.241, 10.666], [0.003, 4.905, 6.287], [1.467, 10.311, 7.037], [2.9, 5.617, 6.081], [6.392, 8.9, 7.88], [5.436, 4.038, 6.165], [4.486, 3.739, 12.117], [4.134, 6.318, 12.478], [8.822, 1.86, 10.588], [0.161, 3.307, 6.134], [8.515, 2.015, 5.961], [6.256, 5.422, 11.082], [2.034, 3.518, 14.669], [2.041, 9.764, 12.508], [2.992, 2.404, 10.228], [8.728, 2.329, 12.151], [6.088, 1.615, 9.257], [7.073, 1.446, 6.392], [10.377, 5.223, 7.886], [4.625, 1.343, 8.589], [3.629, 8.592, 6.245], [8.586, 4.916, 9.936], [6.535, 8.962, 6.241], [9.963, 1.967, 6.664], [4.356, 5.309, 8.505], [10.045, 9.934, 12.658], [9.2, 5.596, 5.566], [3.111, 2.894, 11.765], [3.436, 10.349, 10.259], [4.889, 9.923, 10.878], [9.412, 10.046, 9.185], [1.372, 5.433, 5.613], [4.016, 4.548, 5.494], [2.956, 5.472, 7.707], [5.168, 4.098, 7.781], [2.117, 0.875, 8.111], [8.631, 0.026, 15.063], [3.246, 7.139, 5.674], [9.157, 5.873, 8.739], [7.778, 8.852, 13.324], [4.33, 7.138, 23.952], [7.821, 3.579, 20.348], [0.832, 9.952, 23.907], [6.105, 10.113, 19.812], [4.412, 8.78, 20.189], [0.832, 3.332, 22.417], [4.332, 8.584, 22.43], [6.266, 2.19, 14.914], [6.084, 4.747, 21.935], [2.481, 4.873, 19.764], [1.317, 8.282, 16.154], [7.814, 8.713, 20.229], [4.331, 3.331, 22.419], [8.432, 2.365, 16.623], [9.79, 4.542, 14.779], [6.083, 9.997, 21.945], [0.831, 4.697, 23.892], [7.829, 9.951, 23.906], [7.834, 4.698, 23.892], [2.582, 4.746, 21.936], [7.727, 0.757, 20.167], [0.731, 3.616, 16.777], [2.706, 10.076, 19.853], [7.829, 1.894, 23.948], [9.648, 0.958, 18.66], [7.829, 7.138, 23.95], [6.058, 9.932, 15.479], [6.08, 5.994, 23.522], [7.761, 7.452, 18.318], [4.329, 1.892, 23.95], [0.832, 8.585, 22.432], [0.728, 2.112, 18.202], [7.889, 2.221, 18.81], [2.582, 2.217, 22.135], [9.582, 7.471, 22.14], [7.831, 8.585, 22.431], [9.58, 9.997, 21.95], [6.002, 4.933, 19.76], [6.08, 7.47, 22.139], [2.58, 9.998, 21.948], [9.58, 5.992, 23.522], [9.58, 0.75, 23.531], [2.581, 5.993, 23.522], [2.367, 8.598, 18.419], [9.659, 4.985, 19.866], [0.831, 1.894, 23.946], [9.51, 9.878, 19.862], [6.08, 0.746, 23.529], [3.979, 8.2, 16.482], [0.775, 7.297, 17.866], [7.438, 4.816, 16.127], [3.601, 5.466, 15.442], [0.788, 3.65, 20.259], [4.282, 3.591, 20.235], [3.704, 0.196, 17.859], [9.58, 2.218, 22.136], [4.335, 9.95, 23.904], [4.132, 6.076, 19.75], [4.332, 4.697, 23.892], [5.998, 6.246, 18.129], [9.642, 5.925, 17.578], [0.839, 9.18, 20.372], [4.465, 7.609, 18.335], [9.582, 4.746, 21.934], [6.079, 2.218, 22.136], [7.83, 3.333, 22.417], [2.582, 7.472, 22.14], [9.447, 3.551, 18.448], [4.392, 2.212, 18.532], [2.581, 0.748, 23.53], [7.905, 7.732, 16.296], [0.831, 7.138, 23.951], [1.219, 6.057, 13.612], [6.109, 3.363, 18.495], [0.81, 4.278, 13.52], [1.871, 3.869, 11.961], [4.191, 3.125, 16.486], [6.854, 8.341, 14.929], [8.02, 1.049, 12.851], [1.82, 1.248, 19.572], [9.635, 8.44, 18.403], [2.617, 4.183, 16.434], [10.088, 2.812, 12.811], [1.342, 0.67, 16.865], [3.11, 7.344, 14.221], [0.801, 6.212, 19.742], [2.591, 9.742, 16.562], [2.281, 5.762, 17.696], [7.896, 6.023, 19.77], [4.593, 0.908, 20.059], [6.476, 0.952, 17.801], [2.636, 3.319, 18.342], [5.601, 4.46, 14.795], [3.179, 10.141, 14.721], [9.153, 4.304, 16.484], [7.14, 1.021, 15.923], [5.708, 6.996, 14.528], [6.169, 8.756, 18.278]]}, "notes_on_the_results": {"known_limit": "Where our DFT code holds a lanthanide's 4f shell in the core, it uses pslibrary's PAW files with an added f projector. That projector was set by agreement with VASP, so a repeat in VASP isn't wholly independent. "}, "run_times": ["melt and quench of 2 cells with the learned potential PET-MAD, 64 runs (170 atoms): 3,091 to 5,997 s each on 4 vCPUs (AMD EPYC, Intel Xeon).", "r²SCAN relaxation in our DFT code, 128 runs (170 atoms): 136 to 836 s each on 16 vCPUs (AMD EPYC, Intel Xeon).", "HSE06 single point in our DFT code, 4 runs (170 atoms): 491 to 578 s each on 16 vCPUs (AMD EPYC)."]}